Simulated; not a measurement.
{"formula": "UNpO4", "space_group": "R-3m", "property": "magnetic ground state among collinear orders", "method": {"name": "r²SCAN+U (U = 1 eV on uranium)", "program": "dft", "known_error": "On oxides and halides of Ce and uranium we have tested it on only two measured magnets, which are too few to give its error."}, "notes": ["The moments are spins alone, and a site's is that within a sphere whose radius is about 0.4 of its atom's shortest bond.", "The values with spin–orbit coupling rest on a further run, with no atom moved and the spins started along c. All the others leave it out. A small change in an actinide's spin doesn't show that the coupling matters little.", "A partly filled 5f shell has several states in r²SCAN, and a calculation can end in one that is up to 0.1 eV per atom above the lowest, with another gap and another ranking of the magnetic orders.", "The moments on uranium and neptunium are the spins alone, without the orbital moment, which opposes the spin and is usually as large or larger. The real moments on uranium and neptunium, and their order, may be quite different, or they may vanish.", "r²SCAN puts the filled 5f levels of neptunium too high and the empty ones too low, so the real gap may be much wider than r²SCAN's, as it was by 1.5 to 2 eV in our tests of three dioxides."], "caution": "Some of these results are doubtful; see the notes after them.", "structure": {"cell": {"a": 3.844, "c": 19.013}, "sites": [["U", "3a", 0, 0, 0], ["Np", "3b", 0, 0, 0.5], ["O", "6c", 0, 0, 0.1254], ["O", "6c", 0, 0, 0.3752]], "relaxed_in": "r²SCAN+U (U = 1 eV on uranium)", "starting_structure": "a calculated one from the Alexandria database"}, "values": {"magnetic_order": "ferromagnetic", "kind_of_order_is_decided_in_this_method": true, "net_moment_μB_per_formula_unit": 5.0, "magnetisation_T": 0.72, "site_moments_μB": {"U": 1.69, "Np": 2.72}, "with_spin_orbit": {"sizes_of_spin_moments_μB": {"U": 1.58, "Np": 2.59}, "net_spin_moment_μB_per_formula_unit": 4.76}, "without_it_on_the_same_k_points": {"sizes_of_spin_moments_μB": {"U": 1.69, "Np": 2.72}, "net_spin_moment_μB_per_formula_unit": 5.0}, "list_of_orders": [{"order": "parallel spins", "energy_meV_per_magnetic_atom": 0}, {"order": "spins opposed in none of the U–U pairs at 3.81 Å, half of the Np–U pairs at 3.85 Å, none of the U–U pairs at 3.86 Å and half of the Np–U pairs at 5.45 Å", "energy_meV_per_magnetic_atom": 5.2}, {"order": "spins opposed in none of the U–U pairs at 3.81 Å, half of the Np–U pairs at 3.85 Å, half of the U–U pairs at 3.86 Å and 1/3 of the Np–U pairs at 5.45 Å", "energy_meV_per_magnetic_atom": 6.6}, {"order": "spins opposed in all of the U–U pairs at 3.81 Å, half of the Np–U pairs at 3.85 Å, half of the U–U pairs at 3.86 Å and 2/3 of the Np–U pairs at 5.45 Å", "energy_meV_per_magnetic_atom": 9.8}, {"order": "Np opposed to U (spins opposed in none of the U–U pairs at 3.81 Å, all of the Np–U pairs at 3.85 Å, none of the U–U pairs at 3.86 Å and all of the Np–U pairs at 5.45 Å)", "energy_meV_per_magnetic_atom": 10.5}]}, "ground_state": {"method": "r²SCAN+U", "program": "dft", "energy_above_hull_meV_per_atom": 7}, "notes_on_the_results": {"notes": ["By their coarse meshes of k-points, the list's energies can be several meV off.", "This is the lowest state found from 12 collinear starts. The list's distances and energies, per U or Np atom, are from rougher runs with fewer k-points, on the structure relaxed from parallel spins. With the two compared states relaxed and with the full k-points, the best other state lies 5.2 meV per U or Np atom higher. The list leaves out further states, from +9.9 up.", "An order of the f orbitals strains the crystal by up to 1.2% and shifts atoms by up to 0.02 Å, which is averaged out in the structure that is given. Before that averaging, U has 8 O (4 at 2.33, 2 at 2.39 and 2 at 2.41 Å); Np has 8 O (4 at 2.34 and 4 at 2.37 Å).", "The electrons with a U may settle in several states, and this is the lowest that a search found in this cell. The orbitals with a U have less symmetry than the starting structure, and the atoms were free to follow. An order of f orbitals can distort a crystal far more here than it really does."]}}